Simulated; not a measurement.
{"formula": "BaCdPH", "space_group": "R-3m", "property": "band gap", "method": {"name": "HSE06, without phonons or spin–orbit coupling, but for the values that name the coupling", "program": "dft", "known_error": "In our tests on 150 semiconductors to which it gave 1 to 4 eV, HSE06 missed the measured gap by 0.3 eV on average, and was up to about 1 eV too narrow in ionic ones."}, "notes": ["Coordinates of k are in the reciprocal axes of the conventional cell."], "values": {"band_gap_eV": 1.4, "gap_type": "indirect", "valence_top_at": "Γ", "conduction_bottom_at": "zone-boundary point k = (0, 0.5, 1)", "least_direct_gap_eV": 1.93, "least_direct_gap_at": "zone-boundary point k = (0, 0.5, 1)", "band_gap_with_spin_orbit_eV": 1.38}, "structure": {"cell": {"a": 4.455, "c": 32.524}, "sites": [["Ba", "3a", 0, 0, 0], ["Ba", "3b", 0, 0, 0.5], ["Cd", "6c", 0, 0, 0.2504], ["P", "6c", 0, 0, 0.1034], ["H", "6c", 0, 0, 0.3096]], "relaxed_in": "r²SCAN", "starting_structure": "a calculated one from the Alexandria database"}, "ground_state": {"method": "r²SCAN", "program": "dft", "energy_above_hull_meV_per_atom": 0, "band_gap_eV": 1.05, "magnetic_order": "none"}, "notes_on_the_results": {"notes": ["The gap with spin–orbit coupling is HSE06's, less the 0.02 eV that the coupling takes from the gap in r²SCAN on this structure."]}, "run_times": {"this_property": ["HSE06 single point with band energies (8 atoms, 100 k-points, bands at 2 k-points): 23 s on 16 vCPUs (Intel Xeon).", "r²SCAN+SOC single point with band energies (8 atoms, 50 k-points, with a search for the band edges over many further k-points): 12 s on 16 vCPUs (Intel Xeon).", "Together these used 9.3 vCPU-minutes.", "Of these, the runs added for a study of the band edges with spin–orbit coupling (methods run: r²SCAN+SOC) used 3.2 vCPU-minutes.", "A calculation may also rest on runs that weren't added for it."]}}